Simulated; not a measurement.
{"series": "Crystals in P4/mbm with 2 In, 4 Y and 4 X in the primitive cell: Hall coefficients", "what_changes": "the element X, and at times its site or the structure's type", "about": "These values are gathered from the members' own records, and the series may have further members that aren't given here. A pair of members is compared in the methods that have both. The methods disagree on it if two put it in opposite orders, each by more than any stated margin, and it's otherwise too close to tell if one is within that margin. Signs are counted likewise. A percentage is null where the mean size is within the margin. Agreement between methods doesn't show that they're right.", "quantities": [{"quantity": "the mean weak-field Hall coefficient at 295 K, for equal mean free paths, in 1e-10 m³/C", "methods_and_checks": ["Plane-wave PAW DFT, on perfect crystals at zero pressure, some of which may really be disordered, or stable only at another pressure or temperature. The main method is r²SCAN. Every method takes the main one's 0 K lattice. The transport is semiclassical, and the scattering isn't calculated: all states are assumed to have equal paths. The mean is a third of the Hall tensor's trace, and is negative for electrons. Our Hall coefficients missed their lab check, which was fixed beforehand for equal paths. In 15 nonmagnetic compounds at room temperature, two of them silicides and none an aluminide, the main method's differed from the measured ones by a median 59%, with one sign wrong, and 5 of 14 elements' signs were wrong too. For equal times the compounds' differed by 57%, with no sign wrong. With the phonons' own scattering they differed by 39%, with no sign wrong, in the 14 that gave a value. Most of the measurements are of films or were read off figures, and three doubtful ones were left out. Other studies of three of our worst misses, which we looked for only afterwards, differ from those used by up to tenfold and lie nearer to ours, so these figures may overstate our errors up to twofold."], "members": [{"member": "Y2Ni2In (P4/mbm)", "note": "In HSE06 the program warned of a possible lower state, with a gap or unpaired spins, though true metals can get that warning too. None was searched for. For a field along at least one axis, the Hall coefficient's sign depends on the scattering. In r²SCAN its bands' parts of the mean Hall coefficient for equal paths nearly cancel, so unequal scattering could change even its sign.", "r²SCAN": -0.634, "PBEsol": -0.645, "LAK": -0.492, "HSE06": 1.59, "r²SCAN with spin–orbit coupling": -0.499}, {"member": "Y2Cu2In (P4/mbm)", "note": "In HSE06 the program warned of a possible lower state, with a gap or unpaired spins, though true metals can get that warning too. None was searched for.", "r²SCAN": 1.14, "PBEsol": 1.09, "LAK": 1.32, "HSE06": 1.32, "r²SCAN with spin–orbit coupling": 1.13}, {"member": "Y2Pd2In (P4/mbm)", "note": "In HSE06 the program warned of a possible lower state, with a gap or unpaired spins, though true metals can get that warning too. None was searched for. For a field along at least one axis, the Hall coefficient's sign depends on the scattering. In r²SCAN its bands' parts of the mean Hall coefficient for equal paths nearly cancel, so unequal scattering could change even its sign.", "r²SCAN": -0.563, "PBEsol": -0.246, "LAK": -1.22, "HSE06": -1.03, "r²SCAN with spin–orbit coupling": -0.894}, {"member": "Y2Au2In (P4/mbm)", "note": "In HSE06 the program warned of a possible lower state, with a gap or unpaired spins, though true metals can get that warning too. None was searched for. The mean Hall coefficient's sign depends on the scattering: r²SCAN's for equal paths is the opposite of that for equal times, and so may be wrong. In r²SCAN its bands' parts of the mean Hall coefficient for equal paths nearly cancel, so unequal scattering could change even its sign. In r²SCAN its ρλ differs 2.6-fold between directions, so a polycrystal's Hall coefficient can lie far from this mean. In LAK the Hall tensor's terms change sharply with energy, which our row of energies may not resolve, so at 295 K it may be 10% off or more.", "r²SCAN": 0.423, "PBEsol": 0.405, "LAK": 0.375, "HSE06": -0.281, "r²SCAN with spin–orbit coupling": -1.75}], "agreement": {"margin": 0.05, "all methods": {"on_each_member's_sign": {"agree": 2, "disagree": 2}, "on_each_pair's_order": {"agree": 2, "disagree": 4}}, "PBEsol against r²SCAN": {"on_each_member's_sign": {"agree": 4, "disagree": 0}, "on_each_pair's_order": {"agree": 6, "disagree": 0}, "mean_difference": 0.0595, "mean_absolute_difference_as_percent_of_the_mean_size": 14.3, "mean_absolute_difference_in_changes_between_members_as_percent_of_their_mean_size": 17.6}, "LAK against r²SCAN": {"on_each_member's_sign": {"agree": 4, "disagree": 0}, "on_each_pair's_order": {"agree": 5, "disagree": 1}, "mean_difference": -0.0957, "mean_absolute_difference_as_percent_of_the_mean_size": 37.2, "mean_absolute_difference_in_changes_between_members_as_percent_of_their_mean_size": 42.8}, "HSE06 against r²SCAN": {"on_each_member's_sign": {"agree": 2, "disagree": 2}, "on_each_pair's_order": {"agree": 3, "disagree": 3}, "mean_difference": 0.308, "mean_absolute_difference_as_percent_of_the_mean_size": 129.5, "mean_absolute_difference_in_changes_between_members_as_percent_of_their_mean_size": 149.5}, "r²SCAN with spin–orbit coupling against r²SCAN": {"on_each_member's_sign": {"agree": 3, "disagree": 1}, "on_each_pair's_order": {"agree": 3, "disagree": 3}, "mean_difference": -0.595, "mean_absolute_difference_as_percent_of_the_mean_size": 96.0, "mean_absolute_difference_in_changes_between_members_as_percent_of_their_mean_size": 114.9}}}, {"quantity": "the mean weak-field Hall coefficient at 295 K, for equal relaxation times, in 1e-10 m³/C", "methods_and_checks": ["Plane-wave PAW DFT, on perfect crystals at zero pressure, some of which may really be disordered, or stable only at another pressure or temperature. The main method is r²SCAN. Every method takes the main one's 0 K lattice. The transport is semiclassical, and the scattering isn't calculated: all states are assumed to have equal times. The mean is a third of the Hall tensor's trace, and is negative for electrons. Our Hall coefficients missed their lab check, which was fixed beforehand for equal paths. In 15 nonmagnetic compounds at room temperature, two of them silicides and none an aluminide, the main method's differed from the measured ones by a median 59%, with one sign wrong, and 5 of 14 elements' signs were wrong too. For equal times the compounds' differed by 57%, with no sign wrong. With the phonons' own scattering they differed by 39%, with no sign wrong, in the 14 that gave a value. Most of the measurements are of films or were read off figures, and three doubtful ones were left out. Other studies of three of our worst misses, which we looked for only afterwards, differ from those used by up to tenfold and lie nearer to ours, so these figures may overstate our errors up to twofold."], "members": [{"member": "Y2Ni2In (P4/mbm)", "note": "In HSE06 the program warned of a possible lower state, with a gap or unpaired spins, though true metals can get that warning too. None was searched for. For a field along at least one axis, the Hall coefficient's sign depends on the scattering. In r²SCAN its bands' parts of the mean Hall coefficient for equal paths nearly cancel, so unequal scattering could change even its sign.", "r²SCAN": -1.24, "PBEsol": -1.22, "LAK": -1.14, "HSE06": -1.22, "r²SCAN with spin–orbit coupling": -1.19}, {"member": "Y2Cu2In (P4/mbm)", "note": "In HSE06 the program warned of a possible lower state, with a gap or unpaired spins, though true metals can get that warning too. None was searched for.", "r²SCAN": 1.67, "PBEsol": 0.822, "LAK": 2.68, "HSE06": 1.83, "r²SCAN with spin–orbit coupling": 1.39}, {"member": "Y2Pd2In (P4/mbm)", "note": "In HSE06 the program warned of a possible lower state, with a gap or unpaired spins, though true metals can get that warning too. None was searched for. For a field along at least one axis, the Hall coefficient's sign depends on the scattering. In r²SCAN its bands' parts of the mean Hall coefficient for equal paths nearly cancel, so unequal scattering could change even its sign.", "r²SCAN": -1.91, "PBEsol": -1.2, "LAK": -2.84, "HSE06": -4.34, "r²SCAN with spin–orbit coupling": -1.94}, {"member": "Y2Au2In (P4/mbm)", "note": "In HSE06 the program warned of a possible lower state, with a gap or unpaired spins, though true metals can get that warning too. None was searched for. The mean Hall coefficient's sign depends on the scattering: r²SCAN's for equal paths is the opposite of that for equal times, and so may be wrong. In r²SCAN its bands' parts of the mean Hall coefficient for equal paths nearly cancel, so unequal scattering could change even its sign. In r²SCAN its ρλ differs 2.6-fold between directions, so a polycrystal's Hall coefficient can lie far from this mean. In LAK the Hall tensor's terms change sharply with energy, which our row of energies may not resolve, so at 295 K it may be 10% off or more.", "r²SCAN": -1.41, "PBEsol": -1.27, "LAK": -1.28, "HSE06": -1.99, "r²SCAN with spin–orbit coupling": -2.76}], "agreement": {"margin": 0.05, "all methods": {"on_each_member's_sign": {"agree": 4, "disagree": 0}, "on_each_pair's_order": {"agree": 3, "disagree": 1, "too_close_to_tell": 2}}, "PBEsol against r²SCAN": {"on_each_member's_sign": {"agree": 4, "disagree": 0}, "on_each_pair's_order": {"agree": 3, "disagree": 1, "too_close_to_tell": 2}, "mean_difference": 0.0055, "mean_absolute_difference_as_percent_of_the_mean_size": 27.6, "mean_absolute_difference_in_changes_between_members_as_percent_of_their_mean_size": 43.9}, "LAK against r²SCAN": {"on_each_member's_sign": {"agree": 4, "disagree": 0}, "on_each_pair's_order": {"agree": 6, "disagree": 0}, "mean_difference": 0.0775, "mean_absolute_difference_as_percent_of_the_mean_size": 34.8, "mean_absolute_difference_in_changes_between_members_as_percent_of_their_mean_size": 53.6}, "HSE06 against r²SCAN": {"on_each_member's_sign": {"agree": 4, "disagree": 0}, "on_each_pair's_order": {"agree": 6, "disagree": 0}, "mean_difference": -0.707, "mean_absolute_difference_as_percent_of_the_mean_size": 51.2, "mean_absolute_difference_in_changes_between_members_as_percent_of_their_mean_size": 76.7}, "r²SCAN with spin–orbit coupling against r²SCAN": {"on_each_member's_sign": {"agree": 4, "disagree": 0}, "on_each_pair's_order": {"agree": 5, "disagree": 1}, "mean_difference": -0.402, "mean_absolute_difference_as_percent_of_the_mean_size": 27.4, "mean_absolute_difference_in_changes_between_members_as_percent_of_their_mean_size": 40.8}}}, {"quantity": "the transverse magnetoresistance at 295 K, in 10 T and for a path of 10 nm, in %", "methods_and_checks": ["Plane-wave PAW DFT, on perfect crystals at zero pressure, some of which may really be disordered, or stable only at another pressure or temperature. The main method is r²SCAN. Every method takes the main one's 0 K lattice. The transport is semiclassical, and the scattering isn't calculated: all states are assumed to have equal paths. It's a mean over three axes at right angles, and has no lab check."], "members": [{"member": "Y2Ni2In (P4/mbm)", "note": "In HSE06 the program warned of a possible lower state, with a gap or unpaired spins, though true metals can get that warning too. None was searched for.", "r²SCAN": 3.0, "PBEsol": 3.0, "LAK": 2.9, "HSE06": 3.6, "r²SCAN with spin–orbit coupling": 3.8}, {"member": "Y2Cu2In (P4/mbm)", "note": "In HSE06 the program warned of a possible lower state, with a gap or unpaired spins, though true metals can get that warning too. None was searched for.", "r²SCAN": 3.0, "PBEsol": 3.2, "LAK": 2.8, "HSE06": 3.1, "r²SCAN with spin–orbit coupling": 3.5}, {"member": "Y2Pd2In (P4/mbm)", "note": "In HSE06 the program warned of a possible lower state, with a gap or unpaired spins, though true metals can get that warning too. None was searched for.", "r²SCAN": 3.7, "PBEsol": 3.5, "LAK": 3.8, "HSE06": 4.0, "r²SCAN with spin–orbit coupling": 4.4}, {"member": "Y2Au2In (P4/mbm)", "note": "In HSE06 the program warned of a possible lower state, with a gap or unpaired spins, though true metals can get that warning too. None was searched for.", "r²SCAN": 3.1, "PBEsol": 3.3, "LAK": 3.3, "HSE06": 3.2, "r²SCAN with spin–orbit coupling": 2.1}], "agreement": {"margin": 0.01, "all methods": {"on_each_member's_sign": {"agree": 4, "disagree": 0}, "on_each_pair's_order": {"agree": 3, "disagree": 3}}, "PBEsol against r²SCAN": {"on_each_member's_sign": {"agree": 4, "disagree": 0}, "on_each_pair's_order": {"agree": 5, "disagree": 0, "too_close_to_tell": 1}, "mean_difference": 0.05, "mean_absolute_difference_as_percent_of_the_mean_size": 4.7, "mean_absolute_difference_in_changes_between_members_as_percent_of_their_mean_size": 63.6}, "LAK against r²SCAN": {"on_each_member's_sign": {"agree": 4, "disagree": 0}, "on_each_pair's_order": {"agree": 5, "disagree": 0, "too_close_to_tell": 1}, "mean_difference": 0.0, "mean_absolute_difference_as_percent_of_the_mean_size": 4.7, "mean_absolute_difference_in_changes_between_members_as_percent_of_their_mean_size": 63.6}, "HSE06 against r²SCAN": {"on_each_member's_sign": {"agree": 4, "disagree": 0}, "on_each_pair's_order": {"agree": 4, "disagree": 1, "too_close_to_tell": 1}, "mean_difference": 0.275, "mean_absolute_difference_as_percent_of_the_mean_size": 8.6, "mean_absolute_difference_in_changes_between_members_as_percent_of_their_mean_size": 77.3}, "r²SCAN with spin–orbit coupling against r²SCAN": {"on_each_member's_sign": {"agree": 4, "disagree": 0}, "on_each_pair's_order": {"agree": 3, "disagree": 2, "too_close_to_tell": 1}, "mean_difference": 0.25, "mean_absolute_difference_as_percent_of_the_mean_size": 23.4, "mean_absolute_difference_in_changes_between_members_as_percent_of_their_mean_size": 254.5}}}]}